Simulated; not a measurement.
{"series": "The ions of RuCl₃₋ₙBrₙ, in the gas", "what_changes": "the number of Cl ligands that Br replaces, n", "about": "These values are gathered from the members' own records, and the series may have further members that aren't given here. A pair of members is compared in the methods that have both. The methods disagree on it if two put it in opposite orders, each by more than any stated margin, and it's otherwise too close to tell if one is within that margin. Signs are counted likewise. A percentage is null where the mean size is within the margin. Agreement between methods doesn't show that they're right.", "quantities": [{"quantity": "the vertical ionisation energy, in eV", "methods_and_checks": ["Single points in PySCF, in a triple-zeta basis with diffuse functions (quadruple zeta for CCSD(T)), on ωB97X-D3(BJ) structures, with a shared spin–orbit shift and, unless the value is vertical, zero-point energy. A member may never have been made. The check that follows covers only the members that are marked as within it. On 24 measured vertical ionisation energies of transition metals' compounds (d⁰ and d¹⁰ halides and oxides, metallocenes and two carbonyls), ωB97M-V is off by a mean of 0.22 eV (2.3%), which passes the limit of 5% that was set beforehand, as do its trends."], "members": [{"member": "RuCl3", "ωB97M-V": 9.9, "PBE0-D3(BJ)": 9.58, "r²SCAN-D4": 9.35, "B2GP-PLYP-D3(BJ)": 9.52, "CCSD(T)": 9.67}, {"member": "RuCl2Br", "ωB97M-V": 9.7, "PBE0-D3(BJ)": 9.38, "r²SCAN-D4": 9.16, "B2GP-PLYP-D3(BJ)": 9.3, "CCSD(T)": 9.46}, {"member": "RuClBr2", "ωB97M-V": 9.55, "PBE0-D3(BJ)": 9.21, "r²SCAN-D4": 8.99, "B2GP-PLYP-D3(BJ)": 9.12, "CCSD(T)": 9.29}, {"member": "RuBr3", "ωB97M-V": 9.4, "PBE0-D3(BJ)": 9.04, "r²SCAN-D4": 8.84, "B2GP-PLYP-D3(BJ)": 8.94, "CCSD(T)": 9.13}], "agreement": {"margin": 0.05, "all methods": {"on_each_member's_sign": {"agree": 4, "disagree": 0}, "on_each_pair's_order": {"agree": 6, "disagree": 0}}, "PBE0-D3(BJ) against ωB97M-V": {"on_each_member's_sign": {"agree": 4, "disagree": 0}, "on_each_pair's_order": {"agree": 6, "disagree": 0}, "mean_difference": -0.335, "mean_absolute_difference_as_percent_of_the_mean_size": 3.5, "mean_absolute_difference_in_changes_between_members_as_percent_of_their_mean_size": 8.5}, "r²SCAN-D4 against ωB97M-V": {"on_each_member's_sign": {"agree": 4, "disagree": 0}, "on_each_pair's_order": {"agree": 6, "disagree": 0}, "mean_difference": -0.553, "mean_absolute_difference_as_percent_of_the_mean_size": 5.7, "mean_absolute_difference_in_changes_between_members_as_percent_of_their_mean_size": 4.2}, "B2GP-PLYP-D3(BJ) against ωB97M-V": {"on_each_member's_sign": {"agree": 4, "disagree": 0}, "on_each_pair's_order": {"agree": 6, "disagree": 0}, "mean_difference": -0.418, "mean_absolute_difference_as_percent_of_the_mean_size": 4.3, "mean_absolute_difference_in_changes_between_members_as_percent_of_their_mean_size": 16.4}, "CCSD(T) against ωB97M-V": {"on_each_member's_sign": {"agree": 4, "disagree": 0}, "on_each_pair's_order": {"agree": 6, "disagree": 0}, "mean_difference": -0.25, "mean_absolute_difference_as_percent_of_the_mean_size": 2.6, "mean_absolute_difference_in_changes_between_members_as_percent_of_their_mean_size": 8.5}}}, {"quantity": "the adiabatic ionisation energy, in eV", "methods_and_checks": ["Single points in PySCF, in a triple-zeta basis with diffuse functions (quadruple zeta for CCSD(T)), on ωB97X-D3(BJ) structures, with a shared spin–orbit shift and, unless the value is vertical, zero-point energy. A member may never have been made. Each ion has the lowest form that any start reached. Other isomers weren't searched for, and may lie lower. The check that follows covers only the members that are marked as within it. On 23 measured adiabatic ionisation energies of transition metals' compounds (small oxides, carbonyls, Cp compounds and three monofluorides), ωB97M-V is off by a mean of 0.22 eV (2.9%), which passes the limit of 5% that was set beforehand, as do its trends."], "members": [{"member": "RuCl3", "ωB97M-V": 9.7, "PBE0-D3(BJ)": 9.48, "r²SCAN-D4": 9.25, "B2GP-PLYP-D3(BJ)": 9.3, "CCSD(T)": 9.51}, {"member": "RuCl2Br", "note": "The quintet of RuCl2Br⁺ lies too close to its triplet to be sure of its spin.", "ωB97M-V": 9.59, "PBE0-D3(BJ)": 9.35, "r²SCAN-D4": 9.11, "B2GP-PLYP-D3(BJ)": 9.13, "CCSD(T)": 9.37}, {"member": "RuClBr2", "note": "The quintet of RuClBr2⁺ lies too close to its triplet to be sure of its spin.", "ωB97M-V": 9.42, "PBE0-D3(BJ)": 9.17, "r²SCAN-D4": 8.94, "B2GP-PLYP-D3(BJ)": 8.93, "CCSD(T)": 9.19}, {"member": "RuBr3", "note": "The methods disagree on the spin of RuBr3⁺: the quintet is lower in PBE0-D3(BJ), by up to 0.02 eV. The relaxed RuBr3⁺ is taken as the triplet in every method.", "ωB97M-V": 9.3, "PBE0-D3(BJ)": 9.06, "r²SCAN-D4": 8.86, "B2GP-PLYP-D3(BJ)": 8.83, "CCSD(T)": 9.1}], "agreement": {"margin": 0.05, "all methods": {"on_each_member's_sign": {"agree": 4, "disagree": 0}, "on_each_pair's_order": {"agree": 6, "disagree": 0}}, "PBE0-D3(BJ) against ωB97M-V": {"on_each_member's_sign": {"agree": 4, "disagree": 0}, "on_each_pair's_order": {"agree": 6, "disagree": 0}, "mean_difference": -0.237, "mean_absolute_difference_as_percent_of_the_mean_size": 2.5, "mean_absolute_difference_in_changes_between_members_as_percent_of_their_mean_size": 6.6}, "r²SCAN-D4 against ωB97M-V": {"on_each_member's_sign": {"agree": 4, "disagree": 0}, "on_each_pair's_order": {"agree": 6, "disagree": 0}, "mean_difference": -0.463, "mean_absolute_difference_as_percent_of_the_mean_size": 4.9, "mean_absolute_difference_in_changes_between_members_as_percent_of_their_mean_size": 10.9}, "B2GP-PLYP-D3(BJ) against ωB97M-V": {"on_each_member's_sign": {"agree": 4, "disagree": 0}, "on_each_pair's_order": {"agree": 6, "disagree": 0}, "mean_difference": -0.455, "mean_absolute_difference_as_percent_of_the_mean_size": 4.8, "mean_absolute_difference_in_changes_between_members_as_percent_of_their_mean_size": 20.4}, "CCSD(T) against ωB97M-V": {"on_each_member's_sign": {"agree": 4, "disagree": 0}, "on_each_pair's_order": {"agree": 6, "disagree": 0}, "mean_difference": -0.21, "mean_absolute_difference_as_percent_of_the_mean_size": 2.2, "mean_absolute_difference_in_changes_between_members_as_percent_of_their_mean_size": 10.2}}}, {"quantity": "the adiabatic electron affinity, in eV", "methods_and_checks": ["Single points in PySCF, in a triple-zeta basis with diffuse functions (quadruple zeta for CCSD(T)), on ωB97X-D3(BJ) structures, with a shared spin–orbit shift and, unless the value is vertical, zero-point energy. A member may never have been made. Each ion has the lowest form that any start reached. Other isomers weren't searched for, and may lie lower. The check that follows covers only the members that are marked as within it. On 36 measured adiabatic electron affinities of transition metals' compounds (mostly oxides and carbonyls, with only two halides), ωB97M-V is off by a mean of 0.20 eV (9.8%), which passes the limit of 12% that was set beforehand, as do its trends."], "members": [{"member": "RuCl3", "ωB97M-V": 3.87, "PBE0-D3(BJ)": 3.59, "r²SCAN-D4": 3.38, "B2GP-PLYP-D3(BJ)": 3.66, "CCSD(T)": 3.82}, {"member": "RuCl2Br", "ωB97M-V": 3.85, "PBE0-D3(BJ)": 3.57, "r²SCAN-D4": 3.37, "B2GP-PLYP-D3(BJ)": 3.62, "CCSD(T)": 3.79}, {"member": "RuClBr2", "ωB97M-V": 3.91, "PBE0-D3(BJ)": 3.62, "r²SCAN-D4": 3.41, "B2GP-PLYP-D3(BJ)": 3.64, "CCSD(T)": 3.83}, {"member": "RuBr3", "ωB97M-V": 3.95, "PBE0-D3(BJ)": 3.65, "r²SCAN-D4": 3.44, "B2GP-PLYP-D3(BJ)": 3.66, "CCSD(T)": 3.86}], "agreement": {"margin": 0.05, "all methods": {"on_each_member's_sign": {"agree": 4, "disagree": 0}, "on_each_pair's_order": {"agree": 0, "disagree": 0, "too_close_to_tell": 6}}, "PBE0-D3(BJ) against ωB97M-V": {"on_each_member's_sign": {"agree": 4, "disagree": 0}, "on_each_pair's_order": {"agree": 2, "disagree": 0, "too_close_to_tell": 4}, "mean_difference": -0.288, "mean_absolute_difference_as_percent_of_the_mean_size": 7.4, "mean_absolute_difference_in_changes_between_members_as_percent_of_their_mean_size": 20.6}, "r²SCAN-D4 against ωB97M-V": {"on_each_member's_sign": {"agree": 4, "disagree": 0}, "on_each_pair's_order": {"agree": 2, "disagree": 0, "too_close_to_tell": 4}, "mean_difference": -0.495, "mean_absolute_difference_as_percent_of_the_mean_size": 12.7, "mean_absolute_difference_in_changes_between_members_as_percent_of_their_mean_size": 29.4}, "B2GP-PLYP-D3(BJ) against ωB97M-V": {"on_each_member's_sign": {"agree": 4, "disagree": 0}, "on_each_pair's_order": {"agree": 0, "disagree": 0, "too_close_to_tell": 6}, "mean_difference": -0.25, "mean_absolute_difference_as_percent_of_the_mean_size": 6.4, "mean_absolute_difference_in_changes_between_members_as_percent_of_their_mean_size": 82.4}, "CCSD(T) against ωB97M-V": {"on_each_member's_sign": {"agree": 4, "disagree": 0}, "on_each_pair's_order": {"agree": 1, "disagree": 0, "too_close_to_tell": 5}, "mean_difference": -0.07, "mean_absolute_difference_as_percent_of_the_mean_size": 1.8, "mean_absolute_difference_in_changes_between_members_as_percent_of_their_mean_size": 41.2}}}, {"quantity": "the peak of the total cross section for ionisation by electrons, in Å²", "methods_and_checks": ["The binary-encounter-Bethe (BEB) model, on PySCF's Hartree–Fock orbitals with its threshold moved to DFT's ionisation energy, or on G₀W₀'s levels from ωB97X-D3(BJ). Both have core potentials beyond Ne. On 1 measured peak cross section of a transition metal's compound, BEB on Hartree–Fock's levels is off by 0.30 Å² (2.0%), but that is too few to judge."], "members": [{"member": "RuCl3", "BEB on Hartree–Fock's levels": 12.9, "BEB on G₀W₀'s levels": 15.4}, {"member": "RuCl2Br", "BEB on Hartree–Fock's levels": 13.7, "BEB on G₀W₀'s levels": 16.3}, {"member": "RuClBr2", "BEB on Hartree–Fock's levels": 14.5, "BEB on G₀W₀'s levels": 17.2}, {"member": "RuBr3", "BEB on Hartree–Fock's levels": 15.4, "BEB on G₀W₀'s levels": 18.2}], "agreement": {"BEB on G₀W₀'s levels against BEB on Hartree–Fock's levels": {"on_each_member's_sign": {"agree": 4, "disagree": 0}, "on_each_pair's_order": {"agree": 6, "disagree": 0}, "mean_difference": 2.65, "mean_absolute_difference_as_percent_of_the_mean_size": 18.8, "mean_absolute_difference_in_changes_between_members_as_percent_of_their_mean_size": 12.0}}}, {"quantity": "the mean static electronic polarisability, in Å³", "methods_and_checks": ["ωB97M-V without its VV10 term, in PySCF, with all electrons in x2c-TZVPPall and diffuse functions. The polarisability is the electronic part alone, from the dipole in small static fields. The check that follows covers only the members that are marked as within it. On 16 measured polarisabilities (of hydrides, halides, three metallocenes and OsO4), ωB97M-V is off by a mean of 0.31 Å³ (3.6%), which passes the limit of 6% that was set beforehand, as do its trends."], "members": [{"member": "RuCl3", "ωB97M-V": 12.8}, {"member": "RuCl2Br", "ωB97M-V": 14.0}, {"member": "RuClBr2", "ωB97M-V": 15.3}, {"member": "RuBr3", "ωB97M-V": 16.8}]}]}